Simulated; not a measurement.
{"formula": "SrNb2O6", "space_group": "P6_3/mcm", "property": "band gap under pressure", "method": {"name": "r²SCAN, from cells of slightly less and more volume with the shape and atoms relaxed, at 0 K", "program": "dft", "known_error": "In our tests of r²SCAN on nine mostly stiff crystals without moments, the gap's dE/d ln V was on average 1.0 eV from the measured one and its dE/dP 7 meV per GPa, though a soft crystal's error per GPa can be many times that."}, "notes": ["The remaining notes are on the crystal's structure and ground state.", "In a wide-gap oxide of Ti, V, Nb, Ta, Mo or W, the gap in r²SCAN is typically 0 to 15% below the measured edge of absorption, by our tests."], "caution": "Some of these results are doubtful; see the notes after them.", "values": {"gap_slope_with_pressure_meV_per_GPa": -3.8, "gap_slope_with_log_volume_eV": 0.35, "least_direct_gap_slope_with_log_volume_eV": -0.41, "hydrostatic_bulk_modulus_GPa": 92.2}, "structure": {"cell": {"a": 5.301, "c": 10.715}, "sites": [["Sr", "2a", 0, 0, 0.25], ["Nb", "4d", "1/3", "2/3", 0], ["O", "12k", 0.3802, 0, 0.1023]], "relaxed_in": "r²SCAN", "starting_structure": "a calculated one from the Open Quantum Materials Database"}, "ground_state": {"method": "r²SCAN", "program": "dft", "energy_above_hull_meV_per_atom": 39, "band_gap_eV": 4.16, "magnetic_order": "none"}, "notes_on_the_results": {"notes": ["With 2% less and more volume (steps of 0.02 in ln V), and the shape and atoms relaxed, the pressure changes by +1.94 and −1.75 GPa, which is a bulk modulus of 92.2 GPa. Each 1% of volume changes a by 0.16% and c by 0.68%.", "The r²SCAN gap changes by −9 meV when squeezed and by +5 meV when stretched, so dE/d ln V is 0.35 eV and dE/dP is −3.8 meV per GPa. The two sides differ, so that slope is rough.", "The least direct gap changes by +7 meV when squeezed and by −9 meV when stretched, so its dE/d ln V is −0.41 eV and its dE/dP is 4.5 meV per GPa.", "A small strain leads to a lower energy, so the structure may be unstable, and these results are for it with its symmetry kept.", "A slope of under 1 eV in the volume is within the method's error, so even its sign is unsure.", "The remaining notes are on the crystal's structure and ground state.", "The crystal lies 39 meV per atom above another structure of this formula, a measured one (COD 1530911) in space group P2_1/c."]}, "run_times": {"this_property": ["r²SCAN relaxation in a fixed cell, 5 runs (18 atoms, 196 k-points): from 8 s (1 step) to 11 s (4 steps) on 16 vCPUs (AMD EPYC), summing to 49 s.", "r²SCAN single point with band energies, 3 runs (18 atoms, 75 k-points, bands at 27 k-points): 15 to 16 s each on 4 vCPUs (AMD EPYC), summing to 46 s.", "Together these used 16 vCPU-minutes."]}}